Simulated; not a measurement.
{"material": "Ni2Ga3", "space_group": "P-3m1 (164)", "method": "Plane-wave PAW DFT in our DFT code, on a perfect, fully ordered crystal, which may really be disordered, or stable only at another pressure or temperature. The main method, r²SCAN, relaxed it at 0 K within its space group, and searched its primitive cell for a lower electronic or magnetic state. Its Fermi surface is in r²SCAN, PBEsol, LAK (the meta-GGA of Lebeda, Aschebrock and Kümmel), HSE06 and r²SCAN with spin–orbit coupling, all from that structure and any moments, with no further search. Spin–orbit coupling is left out unless it's named. The interpolated bands were cut into sheets at a row of energies, for a thermal mean at 295 K, and Chambers's formula was summed over the electrons' semiclassical orbits on them, without magnetic breakdown. Except in any section on phonons, the scattering isn't calculated. Every state is assumed to have either the same mean free path λ or the same relaxation time, whose size then cancels from the weak-field Hall coefficient.", "definitions": "The Hall tensor R is that of E = (R B) × J, and is negative for electrons. Its mean is a third of its trace. The Hall density is 1/|eR|, from that mean, and counts the carriers only for a single round pocket. ρλ is the resistivity times an equal path, and its mean is that of the mean conductivity. The Hall mobility is the size of the mean R over the mean resistivity, so in an anisotropic metal it mixes directions. It's left out where the anisotropy is extreme, or puts it above the mobility for every choice of axes. The ballistic conductance is per area of the named plane. x lies along a, y in the plane of a and b, and z at right angles to both.", "tests": "Our tests, as shares of a Hall tensor's largest component (or of 0.5e-10 m³/C, if that is more), for assumed scattering: in the main method, finer meshes and sheets moved about 4,000 metals' tensors at 0 K by a median 0.3%, about one in 100 by over 10%, and the worst by 56%. Our own sum over the triangles stands in for the orbits where the usual sheets failed, where ρλ differs over tenfold between directions, or where the tensors at 0 and 295 K lie very far apart. In PBEsol, VASP with BoltzTraP2 repeated 131 cells of up to 8 atoms within a median 2.5% for equal paths and 5% for equal times, though a tenth were over about 20% off, and the worst 73%. The finer settings moved the mean transverse magnetoresistance at 100 T nm by a median 0.3% of itself and up to 20%, where it's over 0.001%. HSE06's k-mesh is twice as coarse as the others', and neither it nor the phonons' meshes were tested.", "lab_check": "Our Hall coefficients missed their lab check, which was fixed beforehand for equal paths. In 15 nonmagnetic compounds at room temperature, two of them silicides and none an aluminide, the main method's differed from the measured ones by a median 59%, with one sign wrong, and 5 of 14 elements' signs were wrong too. For equal times the compounds' differed by 57%, with no sign wrong. With the phonons' own scattering they differed by 39%, with no sign wrong, in the 14 that gave a value. Most of the measurements are of films or were read off figures, and three doubtful ones were left out. Other studies of three of our worst misses, which we looked for only afterwards, differ from those used by up to tenfold and lie nearer to ours, so these figures may overstate our errors up to twofold.", "series": ["The Ga–Ni system: Hall coefficients", "Crystals in P-3m1 with 2 Ni and 1+2 X in the primitive cell: Hall coefficients"], "doubts": ["Some of these results are doubtful; see the notes after them."], "with_the_phonons'_scattering": {"method": "The linearised Boltzmann equation was solved at 295 K, at each functional's own 0 K lattice and without spin–orbit coupling, with harmonic phonons and their couplings from density-functional perturbation theory. It leaves out thermal expansion, anharmonicity, defects and all other scattering. The mean free path is ρλ over the resistivity, averaged over three axes.", "by_method": {"r²SCAN": {"Hall_coefficient_1e-10_m3_C": {"field along a": 2.04, "field along c": 3.66, "mean": 2.58}, "resistivity_uohm_cm": {"along a": 6.11, "along c": 8.92, "mean": 6.82}, "mean_free_path_nm": 19.6, "Hall_mobility_cm2_V_s": 38.0, "cell_lengths_A": [4.02, 4.02, 4.852]}}, "the_resistivity's_lab_check": "This method missed its lab check. At room temperature the main method differed from the measured phonon-limited resistivities of 10 compounds by a factor of 1.6 on average (7 too low). Studies of one compound can differ by 70%. It differed from 16 less certain values, most of which include defects' resistance, by a factor of 1.9 on average (15 too low)."}, "Hall_coefficient_at_295_K_for_assumed_scattering_1e-10_m3_C": {"r²SCAN": {"equal_mean_free_paths": {"field along a": 1.72, "field along c": 3.08, "mean": 2.17}, "equal_relaxation_times": {"field along a": 2.63, "field along c": 3.71, "mean": 2.99}}, "PBEsol": {"equal_mean_free_paths": {"field along a": 1.53, "field along c": 2.87, "mean": 1.98}, "equal_relaxation_times": {"field along a": 2.54, "field along c": 3.56, "mean": 2.88}}, "LAK": {"equal_mean_free_paths": {"field along a": 2.26, "field along c": 3.54, "mean": 2.69}, "equal_relaxation_times": {"field along a": 2.81, "field along c": 3.97, "mean": 3.2}}, "HSE06": {"equal_mean_free_paths": {"field along a": 1.4, "field along c": 2.7, "mean": 1.83}, "equal_relaxation_times": {"field along a": 2.16, "field along c": 3.35, "mean": 2.55}}, "r²SCAN with spin–orbit coupling": {"equal_mean_free_paths": {"field along a": 1.73, "field along c": 3.09, "mean": 2.19}, "equal_relaxation_times": {"field along a": 2.67, "field along c": 3.72, "mean": 3.02}}}, "its_mean_for_equal_paths": {"sign": "All 5 methods with a value have it positive, though they share that assumption.", "range_across_methods_1e-10_m3_C": 0.86, "as_percent_of_their_mean_size": 40.0}, "from_that_mean": {"r²SCAN": {"sign": "as of holes", "Hall_density_1e22_per_cm3": 2.87, "Hall_density_per_atom": 0.39, "Hall_mobility_for_each_nm_of_path_cm2_V_s": 1.64}, "PBEsol": {"sign": "as of holes", "Hall_density_1e22_per_cm3": 3.16, "Hall_density_per_atom": 0.428, "Hall_mobility_for_each_nm_of_path_cm2_V_s": 1.53}, "LAK": {"sign": "as of holes", "Hall_density_1e22_per_cm3": 2.32, "Hall_density_per_atom": 0.315, "Hall_mobility_for_each_nm_of_path_cm2_V_s": 1.92}, "HSE06": {"sign": "as of holes", "Hall_density_1e22_per_cm3": 3.4, "Hall_density_per_atom": 0.462, "Hall_mobility_for_each_nm_of_path_cm2_V_s": 1.45}, "r²SCAN with spin–orbit coupling": {"sign": "as of holes", "Hall_density_1e22_per_cm3": 2.86, "Hall_density_per_atom": 0.388, "Hall_mobility_for_each_nm_of_path_cm2_V_s": 1.64}}, "by_band_in_r²SCAN_for_equal_paths": {"about": "The bands near the Fermi level, upwards in energy, but for those with next to no part. Two that a screw axis sticks together on a face of the zone count as one.", "bands": [{"percent_of_the_conductivity": 18.6, "part_of_the_mean_Hall_coefficient_1e-10_m3_C": 0.96}, {"percent_of_the_conductivity": 31.5, "part_of_the_mean_Hall_coefficient_1e-10_m3_C": 0.906}, {"percent_of_the_conductivity": 43.4, "part_of_the_mean_Hall_coefficient_1e-10_m3_C": 1.12}, {"percent_of_the_conductivity": 6.4, "part_of_the_mean_Hall_coefficient_1e-10_m3_C": -0.817}]}, "magnetoresistance": {"about": "The rise of the resistivity in a field, in % and to no finer than 0.001, for equal paths. It depends only on the field times the path. A mean is over fields and currents along x, y and z. These values have no lab check.", "transverse_mean": {"r²SCAN": {"100 T nm": 0.78, "1000 T nm": 24.0}, "PBEsol": {"100 T nm": 0.79, "1000 T nm": 26.0}, "LAK": {"100 T nm": 0.78, "1000 T nm": 22.0}, "HSE06": {"100 T nm": 0.79, "1000 T nm": 25.0}, "r²SCAN with spin–orbit coupling": {"100 T nm": 0.76, "1000 T nm": 24.0}}, "longitudinal_mean": {"r²SCAN": {"100 T nm": 0.36, "1000 T nm": 7.4}, "PBEsol": {"100 T nm": 0.36, "1000 T nm": 7.8}, "LAK": {"100 T nm": 0.37, "1000 T nm": 6.7}, "HSE06": {"100 T nm": 0.36, "1000 T nm": 7.7}, "r²SCAN with spin–orbit coupling": {"100 T nm": 0.35, "1000 T nm": 7.4}}, "in_r²SCAN_at_100_T_nm": {"field along x": {"current along x": 0.27, "current along y": 0.48, "current along z": 1.5}, "field along y": {"current along x": 0.48, "current along y": 0.26, "current along z": 1.5}, "field along z": {"current along x": 0.4, "current along y": 0.4, "current along z": 0.56}}}, "Fermi_surface": {"r²SCAN": {"rho_lambda_1e-16_ohm_m2": {"along a": 11.6, "along c": 18.5, "mean": 13.3}, "mean_speed_1e5_m_s": 8.31, "ballistic_conductance_1e15_S_m2": {"(0001)": 0.463, "(10-10)": 0.609, "(11-20)": 0.598, "(10-11)": 0.578}}, "PBEsol": {"rho_lambda_1e-16_ohm_m2": {"along a": 11.3, "along c": 17.8, "mean": 12.9}, "mean_speed_1e5_m_s": 7.88, "ballistic_conductance_1e15_S_m2": {"(0001)": 0.476, "(10-10)": 0.626, "(11-20)": 0.613, "(10-11)": 0.596}}, "LAK": {"rho_lambda_1e-16_ohm_m2": {"along a": 12.2, "along c": 20.0, "mean": 14.0}, "mean_speed_1e5_m_s": 8.47, "ballistic_conductance_1e15_S_m2": {"(0001)": 0.436, "(10-10)": 0.582, "(11-20)": 0.573, "(10-11)": 0.547}}, "HSE06": {"rho_lambda_1e-16_ohm_m2": {"along a": 11.1, "along c": 17.0, "mean": 12.6}, "mean_speed_1e5_m_s": 10.3, "ballistic_conductance_1e15_S_m2": {"(0001)": 0.495, "(10-10)": 0.638, "(11-20)": 0.624, "(10-11)": 0.609}}, "r²SCAN with spin–orbit coupling": {"rho_lambda_1e-16_ohm_m2": {"along a": 11.6, "along c": 18.6, "mean": 13.3}, "mean_speed_1e5_m_s": 8.29, "ballistic_conductance_1e15_S_m2": {"(0001)": 0.461, "(10-10)": 0.608, "(11-20)": 0.597, "(10-11)": 0.577}}}, "at_0_K": {"Hall_coefficient_1e-10_m3_C": {"r²SCAN": {"equal_mean_free_paths": {"field along a": 1.69, "field along c": 3.06, "mean": 2.15}, "equal_relaxation_times": {"field along a": 2.65, "field along c": 3.72, "mean": 3.01}}}, "largest_change_of_a_component_with_finer_meshes_and_sheets_in_r²SCAN": {"equal_mean_free_paths": {"1e-10_m3_C": 0.006, "percent_of_the_largest_component": 0.2}, "equal_relaxation_times": {"1e-10_m3_C": 0.002, "percent_of_the_largest_component": 0.1}}}, "copper_calculated_likewise": {"Hall_coefficient_at_295_K_1e-10_m3_C": {"with_the_phonons'_scattering": {"r²SCAN": -0.399, "PBEsol": -0.389, "RPBE": -0.477}, "equal_mean_free_paths": {"r²SCAN": -0.357, "PBEsol": -0.358, "LAK": -0.35, "HSE06": -0.375}, "equal_relaxation_times": {"r²SCAN": -0.452, "PBEsol": -0.453, "LAK": -0.444, "HSE06": -0.472}}, "transverse_magnetoresistance_at_100_T_nm_percent": {"r²SCAN": 0.027, "PBEsol": 0.027, "LAK": 0.027, "HSE06": 0.028}}, "structure_in_r²SCAN": {"conventional_cell": {"lengths_A": [4.0196, 4.0196, 4.8519], "angles_deg": [90.0, 90.0, 120.0]}, "primitive_vectors_A": [[4.0196, 0.0, 0.0], [-2.0098, 3.4811, 0.0], [0.0, 0.0, 4.8519]], "fractional_sites": [["Ni", 0.3333, 0.6667, 0.142], ["Ni", 0.6667, 0.3333, 0.858], ["Ga", 0.0, 0.0, 0.0], ["Ga", 0.3333, 0.6667, 0.6406], ["Ga", 0.6667, 0.3333, 0.3594]]}, "notes_on_the_results": {"doubts": ["In HSE06 the program warned of a possible lower state, with a gap or unpaired spins, though true metals can get that warning too. None was searched for."]}, "run_times": ["r²SCAN relaxation of the crystal, with a search for lower electronic states, in our DFT code (5 atoms): 43 s on 32 vCPUs (AMD EPYC).", "r²SCAN Fermi sheets at 295 K, with their orbits in a magnetic field, in our DFT code (5 atoms): 194 s on 16 vCPUs (AMD EPYC).", "r²SCAN Fermi sheets at 0 K, with their orbits in a magnetic field, in our DFT code, 2 runs (5 atoms): 16 to 24 s each on 16 vCPUs (AMD EPYC, Intel Xeon).", "PBEsol Fermi sheets at 295 K, with their orbits in a magnetic field, in our DFT code (5 atoms): 89 s on 16 vCPUs (Intel Xeon).", "LAK Fermi sheets at 295 K, with their orbits in a magnetic field, in our DFT code (5 atoms): 74 s on 16 vCPUs (Intel Xeon).", "HSE06 Fermi sheets at 295 K, with their orbits in a magnetic field, in our DFT code (5 atoms): 107 s on 16 vCPUs (Intel Xeon).", "r²SCAN with spin–orbit coupling Fermi sheets at 295 K, with their orbits in a magnetic field, in our DFT code (5 atoms): 75 s on 16 vCPUs (AMD EPYC).", "r²SCAN phonons and their Hall coefficient, in our DFT code (5 atoms): 1,724 s on 32 vCPUs (Intel Xeon)."]}